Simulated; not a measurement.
{"series": "Core levels after adsorption of compounds of B on hydroxylated monoclinic ZrO₂(-111), with 4.5 bridging OH per nm²", "what_changes": "the ligands", "about": "These values are gathered from the members' own records, and the series may have further members that aren't given here. A pair of members is compared in the methods that have both. The methods disagree on it if two put it in opposite orders, each by more than any stated margin, and it's otherwise too close to tell if one is within that margin. Signs are counted likewise. A percentage is null where the mean size is within the margin. Agreement between methods doesn't show that they're right.", "quantities": [{"quantity": "B 1s binding energy from the clean face's vacuum level, in eV", "methods_and_checks": ["Plane-wave PAW DFT in VASP 6.6.1, as the difference of total energies with and without a core hole, corrected on a surface for the hole's periodic images. Each functional takes the same structure, which r²SCAN+rVV10 in our DFT code relaxed, mostly from a learned potential's proposal. Each element's binding energies are tied to one measured line, so the functionals' agreement on their size shows little, and it's their changes between members that test them. The runs have a frozen core, and on our test molecules r²SCAN's 2p shifts of Al, Si, P and S were on average 6 to 7% larger than all-electron PySCF's, by up to 0.6 eV, and some metals' were off by as large a share or more. A small shift whose initial- and final-state parts nearly cancel can be off by a larger one. A member with unlike atoms of an element gives the sort that its note names. Unless the quantity names an element, that atom can be of another element from one member to the next, as the one that binds comes first. Outside metals each face has its own zero, its vacuum level, so a change of binding energy between faces includes that of their potentials, and spectra wouldn't show it as it stands. Members can differ in their site and coverage, and their own records have the known errors."], "members": [{"member": "BF3", "note": "1s of B in BF3, bonded to 3 F, and to O of the surface; its sort is unchecked against measurements", "r²SCAN": 199.07, "HSE06": 199.0, "PBEsol": 198.96}, {"member": "BCl3", "note": "1s of B in BCl3, bonded to 3 Cl, and to O of the surface; its sort is unchecked against measurements", "r²SCAN": 197.98, "HSE06": 197.96, "PBEsol": 197.98}], "agreement": {"margin": 0.1, "all methods": {"on_each_member's_sign": {"agree": 2, "disagree": 0}, "on_each_pair's_order": {"agree": 1, "disagree": 0}}, "HSE06 against r²SCAN": {"on_each_member's_sign": {"agree": 2, "disagree": 0}, "on_each_pair's_order": {"agree": 1, "disagree": 0}, "mean_difference": -0.045, "mean_absolute_difference_as_percent_of_the_mean_size": 0.0, "mean_absolute_difference_in_changes_between_members_as_percent_of_their_mean_size": 4.6}, "PBEsol against r²SCAN": {"on_each_member's_sign": {"agree": 2, "disagree": 0}, "on_each_pair's_order": {"agree": 1, "disagree": 0}, "mean_difference": -0.055, "mean_absolute_difference_as_percent_of_the_mean_size": 0.0, "mean_absolute_difference_in_changes_between_members_as_percent_of_their_mean_size": 10.1}}}, {"quantity": "shift of the named atom's line from the free molecule's, in eV", "methods_and_checks": ["Plane-wave PAW DFT in VASP 6.6.1, as the difference of total energies with and without a core hole, corrected on a surface for the hole's periodic images. Each functional takes the same structure, which r²SCAN+rVV10 in our DFT code relaxed, mostly from a learned potential's proposal. Each element's binding energies are tied to one measured line, so the functionals' agreement on their size shows little, and it's their changes between members that test them. The runs have a frozen core, and on our test molecules r²SCAN's 2p shifts of Al, Si, P and S were on average 6 to 7% larger than all-electron PySCF's, by up to 0.6 eV, and some metals' were off by as large a share or more. A small shift whose initial- and final-state parts nearly cancel can be off by a larger one. A member with unlike atoms of an element gives the sort that its note names. Unless the quantity names an element, that atom can be of another element from one member to the next, as the one that binds comes first. Outside metals each face has its own zero, its vacuum level, so a change of binding energy between faces includes that of their potentials, and spectra wouldn't show it as it stands. Members can differ in their site and coverage, and their own records have the known errors."], "members": [{"member": "BF3", "note": "1s of B in BF3, bonded to 3 F, and to O of the surface; counted from free BF3's B bonded to 3 F; its sort is unchecked against measurements", "r²SCAN": -3.84, "HSE06": -3.86, "PBEsol": -3.78}, {"member": "BCl3", "note": "1s of B in BCl3, bonded to 3 Cl, and to O of the surface; counted from free BCl3's B bonded to 3 Cl; its sort is unchecked against measurements", "r²SCAN": -2.0, "HSE06": -2.02, "PBEsol": -2.0}], "agreement": {"margin": 0.1, "all methods": {"on_each_member's_sign": {"agree": 2, "disagree": 0}, "on_each_pair's_order": {"agree": 1, "disagree": 0}}, "HSE06 against r²SCAN": {"on_each_member's_sign": {"agree": 2, "disagree": 0}, "on_each_pair's_order": {"agree": 1, "disagree": 0}, "mean_difference": -0.02, "mean_absolute_difference_as_percent_of_the_mean_size": 0.7, "mean_absolute_difference_in_changes_between_members_as_percent_of_their_mean_size": 0.0}, "PBEsol against r²SCAN": {"on_each_member's_sign": {"agree": 2, "disagree": 0}, "on_each_pair's_order": {"agree": 1, "disagree": 0}, "mean_difference": 0.03, "mean_absolute_difference_as_percent_of_the_mean_size": 1.0, "mean_absolute_difference_in_changes_between_members_as_percent_of_their_mean_size": 3.3}}}, {"quantity": "shift from the substrate's own line, of a surface atom that the species has changed, in eV", "methods_and_checks": ["Plane-wave PAW DFT in VASP 6.6.1, as the difference of total energies with and without a core hole, corrected on a surface for the hole's periodic images. Each functional takes the same structure, which r²SCAN+rVV10 in our DFT code relaxed, mostly from a learned potential's proposal. Each element's binding energies are tied to one measured line, so the functionals' agreement on their size shows little, and it's their changes between members that test them. The runs have a frozen core, and on our test molecules r²SCAN's 2p shifts of Al, Si, P and S were on average 6 to 7% larger than all-electron PySCF's, by up to 0.6 eV, and some metals' were off by as large a share or more. A small shift whose initial- and final-state parts nearly cancel can be off by a larger one. A member with unlike atoms of an element gives the sort that its note names. Unless the quantity names an element, that atom can be of another element from one member to the next, as the one that binds comes first. Outside metals each face has its own zero, its vacuum level, so a change of binding energy between faces includes that of their potentials, and spectra wouldn't show it as it stands. Members can differ in their site and coverage, and their own records have the known errors."], "members": [{"member": "BF3", "note": "3d5/2 of surface Zr bonded to 6 O, and to F of the species; its sort is unchecked against measurements", "r²SCAN": 0.26, "HSE06": 0.28, "PBEsol": 0.25}, {"member": "BCl3", "note": "3d5/2 of surface Zr bonded to 6 O, and to Cl of the species; its sort is unchecked against measurements", "r²SCAN": 0.2, "HSE06": 0.21, "PBEsol": 0.19}], "agreement": {"margin": 0.1, "all methods": {"on_each_member's_sign": {"agree": 2, "disagree": 0}, "on_each_pair's_order": {"agree": 0, "disagree": 0, "too_close_to_tell": 1}}, "HSE06 against r²SCAN": {"on_each_member's_sign": {"agree": 2, "disagree": 0}, "on_each_pair's_order": {"agree": 0, "disagree": 0, "too_close_to_tell": 1}, "mean_difference": 0.015, "mean_absolute_difference_as_percent_of_the_mean_size": 6.5, "mean_absolute_difference_in_changes_between_members_as_percent_of_their_mean_size": null}, "PBEsol against r²SCAN": {"on_each_member's_sign": {"agree": 2, "disagree": 0}, "on_each_pair's_order": {"agree": 0, "disagree": 0, "too_close_to_tell": 1}, "mean_difference": -0.01, "mean_absolute_difference_as_percent_of_the_mean_size": 4.3, "mean_absolute_difference_in_changes_between_members_as_percent_of_their_mean_size": null}}}]}